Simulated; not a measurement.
{"formula": "Zr5Ru3", "space_group": "P4/mmm", "property": "orbital make-up of the electronic states", "method": {"name": "r²SCAN, with Löwdin's projections of the states", "program": "our DFT code", "known_error": "In our tests on 61 crystals, our DFT code and VASP agreed within 0.05 eV on a centre and 1 point on a share nine times in ten, but another choice of orbitals often changes a share by 10 to 60% of itself, and typically moves a centre by 0.1 eV, or by 0.3 for an early metal's d and 0.7 for a metal's p."}, "notes": ["Our DFT code projects the states on free atoms' orbitals, made orthogonal by Löwdin's method, and our own script averages over energy, so counts and shares are approximate.", "A shell's centre is the mean energy of the middle 80% of its filled states, over all its element's atoms, and its marks are the means around their 10% and 90% points. Its count includes its share of the bonds, so a formally empty shell has one too.", "Energies are from the Fermi level, and states are counted down to −12 eV, or −17 for Zr 4d. A shell may have gaps between its marks, so its centre is a mean and needn't be a level. Weight in a distant band can pull a mark far out, and the centre too.", "Densities of states are of both spins, and are converged to about 5%, except beside narrow peaks and in dips. Those at the Fermi level are averaged over about 0.1 eV, so beside a steep edge they take in its tail.", "The rest of the states lies in shells that aren't named, such as most elements' outer s, or in no orbital, as between the atoms. Most metals' empty p shells aren't projected on, so their neighbours' counts and shares take in part of that weight."], "values": {"filled_shells": {"Zr 4d": {"electrons_per_atom": 3.0, "centre_eV": -2.02, "lower_mark_eV": -3.8, "upper_mark_eV": -0.4}, "Ru 4d": {"electrons_per_atom": 7.4, "centre_eV": -2.57, "lower_mark_eV": -3.8, "upper_mark_eV": -1.3}}, "states_at_the_fermi_level_per_eV_per_atom": 0.65, "mean_states_per_eV_per_atom_in_ranges_from_the_fermi_level": {"−1.5 to 0 eV": 0.86, "−0.3 to 0 eV": 0.73, "0 to 0.3 eV": 0.55, "0 to 1.5 eV": 0.73}, "shares_at_the_fermi_level_percent": {"Zr 4d": 58, "Ru 4d": 23, "the rest": 19}, "states_at_the_fermi_level_per_eV_per_atom_of_its_element": {"Zr 4d": 0.6, "Ru 4d": 0.4}}, "structure": {"cell": {"a": 3.278, "c": 13.846}, "sites": [["Zr", "1a", 0, 0, 0], ["Zr", "2g", 0, 0, 0.2339], ["Zr", "2h", 0.5, 0.5, 0.3832], ["Ru", "1b", 0, 0, 0.5], ["Ru", "2h", 0.5, 0.5, 0.1169]], "relaxed_in": "r²SCAN", "starting_structure": "a calculated one from the Alexandria database"}, "ground_state": {"method": "r²SCAN", "program": "our DFT code", "energy_above_hull_meV_per_atom": 22, "magnetic_order": "none"}, "notes_on_the_results": {"notes": ["Within 1.5 eV of the Fermi level the density of states, per eV and atom and averaged over about 0.1 eV, is highest (1.21) at the upper end of that range. Within 1.5 eV of the Fermi level it is lowest (0.42) at +0.55 eV."]}, "run_times": {"this_property": ["Our DFT code, r²SCAN single point with density of states (8 atoms, 363 k-points, 2,000-point k-mesh for the density of states): 13 s on 16 vCPUs (AMD EPYC)."]}}